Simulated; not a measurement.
{"formula": "V4Mo2C3As3", "space_group": "C2/c", "property": "relaxed structure and formation energy", "method": {"name": "r²SCAN", "program": "dft", "known_error": "On compounds other than oxides and halides in our tests, it missed measured formation enthalpies by 0.06 eV per atom and volumes by 1.6% on average. Its competing phases and elements may have used any of our builds. Put on one zero, their energies agreed within 0.13 meV per atom in nine of ten, but about one magnetic run in fifty ended in another state."}, "notes": ["A learned potential took the relaxation's first steps, and DFT finished it. No distortion of lower symmetry was looked for, except any that an order of spins or orbitals brings, so the crystal may be unstable against one.", "The hull is built from a list of measured and predicted phases of these elements, in the same method. Most of those were relaxed by a learned potential and then loosely by DFT, which in a few left the potential's cell as it was.", "In our tests the cohesive energies of 22 transition metals missed by 0.4 eV per atom on average, and a compound carries its elements' errors in proportion.", "The states at the Fermi level are averaged over about 0.1 eV.", "A label such as V1 counts that element's sites, in the structure's order.", "The formation energy is relative to bcc V, bcc Mo, graphite and black As (not its usual form).", "Our list of phases has no other structure of this formula, so none was compared."], "values": {"formation_energy_eV_per_atom": -0.451, "energy_above_hull_meV_per_atom": 73, "cohesive_energy_eV_per_atom": 5.57, "band_gap_eV": 0.0, "states_at_fermi_level_per_eV_per_atom": 0.54, "unenhanced_sommerfeld_coefficient_mJ_per_K2_per_mol_of_atoms": 1.27, "density_g_per_cm3": 7.38, "volume_Å3_per_atom": 12.31, "magnetic_order": "none", "dimensions_of_bonding": 3, "is_polar": false, "nearest_neighbours_Å": {"V–C": 2.05, "Mo–C": 2.12, "V–As": 2.55}, "neighbours": {"V1 and V2": "3 C at 2.05 to 2.09 Å, 3 As at 2.55 to 2.57 Å, 5 V (2 at 2.77 and 3 at 3.12 to 3.17 Å) and 4 Mo (1 at 2.77 and 3 at 3.11 to 3.17 Å) [VC₃As₃ octahedron, angles 74 to 100°]", "Mo": "3 C (1 at 2.12 and 2 at 2.15 Å), 3 As (1 at 2.60, 1 at 2.61 and 1 at 2.62 Å), 1 Mo at 2.77 Å and 8 V (2 at 2.77 and 6 at 3.11 to 3.17 Å) [MoC₃As₃ octahedron, angles 77 to 100°]", "C1 and C2": "4 V at 2.05 to 2.09 Å and 2 Mo at 2.12 to 2.15 Å", "As1 and As2": "4 V at 2.55 to 2.57 Å and 2 Mo at 2.60 to 2.62 Å"}, "lowest_mixture_of_other_formulas": [{"formula": "V6C5", "space_group": "P3_112", "share_of_atoms": 0.55, "formation_energy_eV_per_atom": -0.662, "structure_is_from": "the Materials Project"}, {"formula": "Mo2As3", "space_group": "C2/m", "share_of_atoms": 0.298, "formation_energy_eV_per_atom": -0.299, "structure_is_from": "the Materials Project"}, {"formula": "Mo5As4", "space_group": "I4/m", "share_of_atoms": 0.086, "formation_energy_eV_per_atom": -0.315, "structure_is_from": "the Materials Project"}, {"formula": "VAs", "space_group": "Cmcm", "share_of_atoms": 0.067, "formation_energy_eV_per_atom": -0.658, "structure_is_from": "the Materials Project"}], "energy_above_that_mixture_meV_per_atom": 73}, "structure": {"cell": {"a": 9.438, "b": 5.452, "c": 11.907, "beta": 105.29}, "sites": [["V", "8f", 0.1131, 0.0866, 0.0902], ["V", "8f", 0.2215, 0.0815, 0.4098], ["Mo", "8f", 0.0508, 0.4182, 0.9077], ["C", "4c", 0.25, 0.25, 0], ["C", "8f", 0.0872, 0.2389, 0.5], ["As", "4e", 0, 0.9281, 0.25], ["As", "8f", 0.1727, 0.4108, 0.2505]], "relaxed_in": "r²SCAN", "before_relaxation": {"source": "a calculated one from the Open Quantum Materials Database", "space_group": "C2/c", "cell": {"a": 9.412, "b": 5.434, "c": 12.08, "beta": 105}, "sites": [["V", "8f", 0.1128, 0.0857, 0.0893], ["V", "8f", 0.2215, 0.0824, 0.4107], ["Mo", "8f", 0.0512, 0.4177, 0.907], ["C", "4c", 0.25, 0.25, 0], ["C", "8f", 0.0864, 0.2408, 0.5], ["As", "4e", 0, 0.9315, 0.25], ["As", "8f", 0.1741, 0.41, 0.2503]]}}, "notes_on_the_results": {"notes": ["Through its 3 C and 3 As, each V shares a face with 1 V, edges with 5 V and 4 Mo, and corners with 5 V (V–C/As–V 141 to 180°) and 4 Mo. Through its 3 C and 3 As, Mo shares a face with 1 Mo, edges with 8 V and 1 Mo, and corners with 8 V and 1 Mo (Mo–C–Mo 180°).", "No lower state came from starting with parallel or opposed spins."]}, "run_times": {"relaxation_and_ground_state": ["The learned potential PET-OMat, first guess at the structure, which DFT may not use (24 atoms): 11 s on 4 vCPUs (AMD EPYC).", "r²SCAN single point (24 atoms, 36 k-points, spin-polarised): 63 s on 4 vCPUs (Intel Xeon).", "r²SCAN single point, 11 runs: from 22 s (24 atoms, 120 k-points, light settings) to 76 s (24 atoms, 288 k-points) on 16 vCPUs (Intel Xeon), summing to 7.9 min.", "r²SCAN relaxation (24 atoms, 144 k-points, 5 steps): 31 s on 16 vCPUs (Intel Xeon).", "r²SCAN single point with band energies (24 atoms, 147 k-points, bands at 219 k-points): 1.9 min on 16 vCPUs (Intel Xeon).", "Together these used 2.8 vCPU-hours."]}}